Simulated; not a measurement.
{"formula": "Ru2I3Br3", "space_group": "Pm", "property": "electric field gradients and quadrupole couplings", "method": {"name": "r²SCAN+rVV10", "program": "dft", "known_error": "In our tests on 74 crystals, 83 quadrupole couplings of various elements lay typically 10% from the measured ones, and within 25% four times in five, though small ones can be far off."}, "notes": ["The gradients are for atoms at rest. Vzz is the tensor's principal value of largest size. A coupling is the size of eQVzz/h, for the isotope's tabulated quadrupole moment Q (Stone, IAEA, INDC(NDS)-0833, 2021). A site's number counts its element's sites in the structure's order.", "Spin–orbit coupling is left out, which can move the gradients at and beside I. In our tests it moved some heavy elements' by next to nothing, and Bi's in Bi₂Se₃ by over half."], "caution": "The crystal's structure or ground state is in some doubt; see the notes after the results.", "values": {"sites": {"Ru": {"Vzz_1e21_V_per_m2": 14.6, "asymmetry": 0.29, "isotope": "101Ru", "quadrupole_coupling_size_MHz": 163, "highest_NQR_line_MHz": 48.0}, "I1": {"Vzz_1e21_V_per_m2": -64.6, "asymmetry": 0.17, "isotope": "127I", "quadrupole_coupling_size_MHz": 1075, "highest_NQR_line_MHz": 321}, "I2": {"Vzz_1e21_V_per_m2": -62.2, "asymmetry": 0.3, "isotope": "127I", "quadrupole_coupling_size_MHz": 1035, "highest_NQR_line_MHz": 305}, "I3": {"Vzz_1e21_V_per_m2": -69.3, "asymmetry": 0.06, "isotope": "127I", "quadrupole_coupling_size_MHz": 1153, "highest_NQR_line_MHz": 346}, "Br1": {"Vzz_1e21_V_per_m2": -42.1, "asymmetry": 0.17, "Vzz_axis": "at 89° to its shortest bond (to Ru)", "isotope": "79Br", "quadrupole_coupling_size_MHz": 315, "highest_NQR_line_MHz": 158}, "Br2": {"Vzz_1e21_V_per_m2": -46.5, "asymmetry": 0.09, "Vzz_axis": "at 90° to its shortest bond (to Ru)", "isotope": "79Br", "quadrupole_coupling_size_MHz": 347, "highest_NQR_line_MHz": 174}, "Br3": {"Vzz_1e21_V_per_m2": -42.9, "asymmetry": 0.17, "Vzz_axis": "at 90° to its shortest bond (to Ru)", "isotope": "79Br", "quadrupole_coupling_size_MHz": 320, "highest_NQR_line_MHz": 161}}}, "structure": {"cell": {"a": 6.656, "b": 6.01, "c": 6.795, "beta": 118.68}, "sites": [["Ru", "2c", 0, 0.2755, 0], ["I", "1a", 0.0133, 0, 0.6938], ["I", "1a", 0.3177, 0, 0.3097], ["I", "1b", 0.6612, 0.5, 0.675], ["Br", "1a", 0.7128, 0, 0.0067], ["Br", "1b", 0.3099, 0.5, 0.9981], ["Br", "1b", 0.9828, 0.5, 0.3014]], "relaxed_in": "r²SCAN+rVV10", "starting_structure": "a calculated one from the Open Quantum Materials Database"}, "ground_state": {"method": "r²SCAN+rVV10", "program": "dft", "energy_above_hull_meV_per_atom": 6, "magnetic_order": "none"}, "notes_on_the_results": {"notes": ["By Löwdin's projections, Br1's p orbital along the axis of Vzz holds 1.98 electrons, and the two across it 1.63 each on average; Br2's p orbital along the axis of Vzz holds 1.99 electrons, and the two across it 1.59 each on average; Br3's p orbital along the axis of Vzz holds 1.98 electrons, and the two across it 1.62 each on average. These counts move charge from anions to cations, so they compare only between sites with like neighbours, and to about 0.03 electron. In our tests such counts followed large changes of a gradient, but not always those of about 10%.", "At Ru, I1, I2 and I3, a coarser mesh of k-points may change the gradient by up to a quarter, or by 0.04 × 10²¹ V/m² where it is small.", "The remaining notes are on the crystal's structure and ground state.", "The ground state's bands, in r²SCAN+rVV10, touch or overlap only slightly, and that functional can close a real gap.", "Spin–orbit coupling takes the ground state's density of states at the Fermi level from 0.18 to 0.00 per eV per atom."]}, "run_times": {"this_property": ["r²SCAN+rVV10 single point with electric field gradients, 2 runs (8 atoms): 39 s (864 k-points) and 81 s (1,680 k-points) on 16 vCPUs (Intel Xeon).", "r²SCAN+rVV10 single point (8 atoms, 360 k-points): 40 s on 16 vCPUs (Intel Xeon).", "Together these used 43 vCPU-minutes."]}}